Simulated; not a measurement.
{"formula": "KHgIBr2", "space_group": "P2_1/m", "property": "refractive index and optical absorption", "method": {"name": "r²SCAN+rVV10 by independent particles, moved to HSE06's gap, without excitons, local fields, phonons or spin–orbit coupling", "program": "dft", "known_error": "In our tests on 54 crystals with direct gaps over 1.2 eV, it missed the refractive index measured below the gap by 3% on average, while Abbe numbers were about a quarter too high, and absorption near the edge was often only half the measured."}, "notes": ["If p, d or f levels of Hg and I form a band edge, spin–orbit coupling mixes them, which can shrink the spread between polarisations.", "The onsets share the error of HSE06's gap. In our tests on 150 semiconductors to which it gave 1 to 4 eV, HSE06 missed the measured gap by 0.3 eV on average, and was up to about 1 eV too narrow in ionic ones.", "The remaining notes are on the crystal's structure and ground state.", "The gap of a halide in r²SCAN+rVV10 is typically 25 to 35% too narrow, by our tests."], "caution": "Some of these results are doubtful; see the notes after them.", "structure": {"cell": {"a": 8.137, "b": 6.087, "c": 7.304, "beta": 80.23}, "sites": [["K", "2e", 0.3827, 0.25, 0.2098], ["Hg", "2e", 0.0427, 0.25, 0.6976], ["I", "2e", 0.3733, 0.25, 0.703], ["Br", "2e", 0.7553, 0.25, 0.9102], ["Br", "2e", 0.9753, 0.25, 0.3423]], "relaxed_in": "r²SCAN+rVV10", "starting_structure": "a calculated one from the Alexandria database"}, "values": {"refractive_index_at_long_wavelengths": 1.99, "electronic_permittivity": 3.95, "refractive_index_at_589_nm": 2.09, "refractive_index_at_589_nm_by_polarisation": {"along b": 1.98, "nearly perpendicular to the ab plane": 2.0, "at 5° from a": 2.28}, "birefringence_at_long_wavelengths": 0.237, "birefringence_at_589_nm": 0.305, "abbe_number": 12, "onset_of_direct_absorption_at_1_per_μm_eV": 3.03, "onset_above_band_gap_eV": 0.02, "onset_of_direct_absorption_at_10_per_μm_eV": 3.63, "direct_absorption_at_589_nm_per_μm": 0, "efficiency_of_an_ideal_solar_cell_0.5_μm_thick_by_direct_absorption_percent": 4.1}, "ground_state": {"method": "r²SCAN+rVV10", "program": "dft", "energy_above_hull_meV_per_atom": 40, "magnetic_order": "none"}, "notes_on_the_results": {"notes": ["Every transition is moved up by 0.65 eV, which makes the least direct gap 3.01 eV, as in HSE06. That is also its band gap.", "The transition across r²SCAN+rVV10's least direct gap, at Γ, is allowed: its Kane energy 2|p|²/m is 2.08 eV, as a mean over polarisations.", "Some polarisation reaches 1 per μm at 3.01 eV, and at 3.50 eV all of them do, a spread of 0.49 eV. The first polarisation lies at 37° from a and the last at 44° from c, 87° apart.", "Up to 10 eV, the mean ε₂, smoothed by 0.1 eV, has peaks of 4.5 at 4.2 eV, 2.6 at 6.2 eV and 4.7 at 8.2 eV.", "Sunlight (AM1.5G) offers 1.8 mA/cm² above the band gap of 3.01 eV, of which a film 500 nm thick on a mirror, with no reflection at its front, absorbs 1.7. With only the radiative loss of a perfect absorber with that gap, a film's efficiency would be 4.1%.", "Spin–orbit coupling, which is left out, narrows the least direct gap by 0.12 eV, and may move the onsets by as much.", "The remaining notes are on the crystal's structure and ground state.", "The crystal's relaxation moved far from the starting structure."]}, "run_times": {"this_property": ["HSE06 single point with band energies (10 atoms, 36 k-points, bands at 7 k-points): 40 s on 16 vCPUs (Intel Xeon).", "r²SCAN+rVV10 single point with independent-particle optics (10 atoms, 48 k-points, 12-point k-mesh for the optics, 121 bands, k·p interpolation between the k-points): 1.8 min on 4 vCPUs (Intel Xeon).", "r²SCAN+rVV10 single point with independent-particle optics (10 atoms, 48 k-points, 1 k-point for the optics, 21 empty bands): 47 s on 4 vCPUs (Intel Xeon).", "Together these used 21 vCPU-minutes."]}}